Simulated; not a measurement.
{"material": "Pbcn W₂C(111) on P4/nmm HfSiS(001)", "family": "joints between two conductors", "design": {"substrate": "HfSiS", "film": "W2C", "fit": 1}, "method": "One abrupt interface between two stoichiometric slabs in vacuum, at 0 K, with the film strained to the substrate. Indices are on the axes of each space group's standard setting. Each crystal was relaxed beforehand in r²SCAN+rVV10 in VASP. The learned potential PET-MAD ranked its faces and endings, and with D3 chose the arrangement, and but for magnetic metals and some other magnets set the film's thinning and inner displacements and each slab's far face, which DFT holds as they are. r²SCAN+rVV10 in our DFT code (PAW, 480 eV, dipole correction) relaxed up to 6 Å on each side of the interface, and the same atoms of each slab alone, for up to three pairs of endings. The values are those of the pair with the highest work of separation less the cost of its two cuts, which is the potential's less what the bare slabs gain in DFT.", "check_against_measurements": {"summary": "The works were compared with published values for 30 pairs. The 6 pairs of solid elements, whose values rest on estimated surface energies, were 0.27 J/m² off (root mean square), but the 24 of a metal on a carbide, nitride or boride, mostly measured as liquid drops and then raised by 28% (the median by which the solid metals' calculated surface energies exceed their liquids' measured surface tensions), were 1.3 J/m² too high on average, and their differences hardly beat predicting none (1.15 against 1.26 J/m²). The work functions of 41 faces, nearly all of elements, were 0.31 eV off, and 0.11 eV too low on average. Works between other compounds, and the distance, are unchecked. About a fifth of the library was added after this comparison: most of its magnets, ordered alloys and semimetals, every crystal of over 24 atoms, and those with Pr, Nd or a noble gas.", "properties": {"work of separation": {"bar": "missed, with an error in a change of 1.18 J/m², against a bar of 0.45 and 1.44 for predicting no change", "least_change_taken_as_resolved": "1.45 J/m²"}, "contact potential": {"bar": "missed, with an error in a change of 0.41 eV, against a bar of 0.30 and 0.82 for predicting no change", "least_change_taken_as_resolved": "0.45 eV"}}}, "warnings": ["Nothing tests how far the two crystals would react in time, or whether this interface could be grown. Other faces, endings or oxygen contents can give very different values."], "caution": "Some of these results are doubtful; see the notes after them.", "substrate": {"formula": "HfSiS", "space_group": "P4/nmm", "lattice_lengths_A": [3.515, 3.515, 7.999], "face": "(001)", "cells_in_the_ending": 1, "outer_planes_before_relaxing": "S, Hf at 0.9 Å", "on_the_relaxed_bare_face": "each element's outermost atom lies at a depth of 0.0 Å for S, 1.0 Å for Hf and 3.1 Å for Si", "bare_work_function_eV": 4.75}, "film": {"formula": "W2C", "space_group": "Pbcn", "lattice_lengths_A": [4.705, 6.063, 5.194], "face": "(111)", "cells_in_the_ending": 1, "outer_planes_before_relaxing": "W₂, W₂ at 0.9 Å, WC₂ at 1.3 Å, WC₂ at 1.9 Å", "on_the_relaxed_bare_face": "each element's outermost atom lies at a depth of 0.0 Å for W and 0.9 Å for C", "note": "The lattice lengths are the unstrained crystal's, and the bare levels the strained film's.", "bare_work_function_eV": 4.44}, "fit": "1 cell of W₂C(111) on 4 of HfSiS(001), with [10-1] along [100], in 49.4 Å² and 96 atoms; the film is strained by +2.9% and −2.0% in the plane and +0.0% along its normal", "values": {"work_of_separation_J_per_m2": 2.09, "shortest_distance_across_A": 2.4, "contact_potential_eV": -0.31}, "standard_errors": {}, "definitions": {"work_of_separation_J_per_m2": "The energy to part the interface into two relaxed slabs, with the film still strained.", "shortest_distance_across_A": "The shortest distance between an atom of the substrate and one of the film.", "contact_potential_eV": "The film's work function less the substrate's, on the bare faces that join."}, "search": ["the learned potential PET-MAD, with D3's dispersion, relaxed 30 placings of 3 pairs of endings, and has a work of separation of 2.20 J/m² for this one", "HfSiS ends, before relaxing and in one cell of its face, in S, Hf at 0.9 Å", "W₂C ends, before relaxing and in one cell of its face, in W₂, W₂ at 0.9 Å, WC₂ at 1.3 Å, WC₂ at 1.9 Å"], "other_endings": ["in the same DFT with W₂C ending in W, W₂ at 0.7 Å, WC₂ at 1.1 Å, WC₂ at 1.7 Å (the cut goes through a plane of W₂, and leaves it partly filled, with W), which ranks 0.17 J/m² behind: contact potential −0.51 eV and work of separation 1.87 J/m², with a bare work function of 4.24 eV for W₂C and W–S nearest across (its joined cell's furthest atom, of S, moved 0.24 Å)", "in the same DFT with W₂C ending in W₂, WC₂ at 0.5 Å, WC₂ at 1.2 Å, W₂ at 1.6 Å, which ranks 0.65 J/m² behind: contact potential −0.43 eV and work of separation 1.44 J/m², with a bare work function of 4.32 eV for W₂C and W–S nearest across (its joined cell's furthest atom, of W, moved 0.28 Å)"], "bonding": "shortest distance across 2.40 Å (W–S, the film's atom first); contacts within 1.17 times their covalent radii and 0.7 Å of both atoms' shortest: W–S 12.1 per nm² at 2.40–2.62 Å, W–Hf 2.0 per nm² at 2.97 Å", "structure": {"cell_A": [[-7.03, 0.0, 0.0], [-3.515, -7.03, 0.0], [0.0, 0.0, 40.32]], "symbols": "S Hf Si Si Hf S S Hf Si Si Hf S S Hf Si Si Hf S S Hf Si Si Hf S S Hf Si Si Hf S S Hf Si Si Hf S S Hf Si Si Hf S S Hf Si Si Hf S W W C C W W C C W W W W W W C C W W C C W W W W W W C C W W C C W W W W W W C C W W C C W W W W", "substrate_atoms": 48, "positions_from_the_learned_potential_A": [[-5.27, -3.51, 6.82], [-7.03, -1.76, 7.8], [-7.03, -3.51, 9.91], [-5.27, -1.76, 9.91], [-5.27, -3.51, 12.03], [-7.03, -1.76, 12.92], [-5.27, -3.51, 14.86], [-7.03, -1.76, 15.75], [-7.03, -3.51, 17.87], [-5.28, -1.77, 17.86], [-5.28, -3.49, 20.02], [-7.01, -1.77, 21.04], [-1.76, -3.51, 6.82], [-3.51, -1.76, 7.8], [-3.52, -3.51, 9.91], [-1.76, -1.76, 9.91], [-1.76, -3.51, 12.03], [-3.51, -1.76, 12.92], [-1.76, -3.51, 14.86], [-3.51, -1.76, 15.75], [-3.51, -3.51, 17.87], [-1.76, -1.76, 17.87], [-1.73, -3.46, 20.0], [-3.58, -1.84, 21.02], [-5.27, -7.03, 6.82], [-7.03, -5.27, 7.8], [-7.03, -7.03, 9.91], [-5.27, -5.27, 9.91], [-1.76, 0.0, 12.03], [-7.03, -5.27, 12.92], [-1.76, 0.0, 14.86], [-7.03, -5.27, 15.75], [-3.52, -0.01, 17.87], [-5.27, -5.27, 17.88], [-1.77, -0.04, 20.0], [-7.0, -5.21, 20.82], [-8.79, -7.03, 6.82], [-3.51, -5.27, 7.8], [-3.52, -7.03, 9.91], [-8.79, -5.27, 9.91], [-5.27, 0.0, 12.03], [-3.51, -5.27, 12.92], [-5.27, 0.0, 14.86], [-3.51, -5.27, 15.75], [-0.01, -0.0, 17.87], [-8.79, -5.26, 17.87], [-5.29, -0.03, 19.96], [-3.43, -5.23, 20.82], [-4.06, -0.27, 33.41], [-6.43, -2.26, 33.21], [-6.18, -5.76, 33.35], [-4.36, -2.37, 33.5], [-2.36, -2.49, 32.83], [-4.7, -4.4, 32.71], [-0.84, -0.98, 32.65], [-2.6, -4.58, 32.69], [-7.56, -4.59, 32.3], [-9.86, -6.58, 32.1], [-5.71, -6.9, 31.58], [-4.58, -1.78, 31.28], [-7.47, -2.06, 30.7], [-2.74, -3.99, 30.5], [-5.97, -0.58, 30.3], [-7.68, -4.15, 30.28], [-5.58, -4.27, 30.08], [-8.0, -6.21, 29.74], [-4.13, -2.8, 29.49], [-5.91, -6.31, 29.53], [-3.82, -6.42, 29.28], [-2.62, -1.32, 29.05], [-5.56, -1.65, 28.5], [-7.81, -3.54, 28.27], [-3.71, -3.85, 27.72], [-6.03, -5.77, 27.51], [-2.2, -2.4, 27.27], [-3.95, -5.91, 27.25], [-8.88, -6.02, 27.06], [-0.75, -0.93, 26.72], [-7.41, -4.55, 26.51], [-5.68, -1.03, 26.49], [-3.58, -1.21, 26.29], [-5.9, -3.09, 26.01], [-1.8, -3.44, 25.43], [-4.06, -5.29, 25.24], [-7.02, -5.59, 24.77], [-5.85, -0.57, 24.45], [-5.49, -4.13, 24.22], [-3.71, -0.67, 24.32], [-1.59, -0.86, 24.09], [-3.93, -2.69, 23.69], [-3.7, -6.48, 23.42], [-1.92, -2.87, 23.29], [-6.89, -2.92, 23.29], [-9.24, -5.02, 23.1], [-5.14, -5.33, 22.58], [-7.27, -6.93, 22.45]], "relaxed_positions_A": [[-5.27, -3.51, 6.82], [-7.03, -1.76, 7.8], [-7.03, -3.51, 9.91], [-5.27, -1.76, 9.91], [-5.27, -3.51, 12.03], [-7.03, -1.76, 12.92], [-5.27, -3.51, 14.86], [-7.03, -1.76, 15.75], [-7.02, -3.51, 17.9], [-5.28, -1.75, 17.88], [-5.27, -3.5, 20.04], [-7.01, -1.82, 21.12], [-1.76, -3.51, 6.82], [-3.51, -1.76, 7.8], [-3.52, -3.51, 9.91], [-1.76, -1.76, 9.91], [-1.76, -3.51, 12.03], [-3.51, -1.76, 12.92], [-1.76, -3.51, 14.86], [-3.51, -1.76, 15.75], [-3.51, -3.51, 17.9], [-1.76, -1.76, 17.89], [-1.74, -3.47, 20.03], [-3.56, -1.75, 21.0], [-5.27, -7.03, 6.82], [-7.03, -5.27, 7.8], [-7.03, -7.03, 9.91], [-5.27, -5.27, 9.91], [-1.76, 0.0, 12.03], [-7.03, -5.27, 12.92], [-1.76, 0.0, 14.86], [-7.03, -5.27, 15.75], [-3.51, -0.0, 17.89], [-5.26, -5.27, 17.9], [-1.76, -0.02, 20.02], [-7.01, -5.25, 20.86], [-8.79, -7.03, 6.82], [-3.51, -5.27, 7.8], [-3.52, -7.03, 9.91], [-8.79, -5.27, 9.91], [-5.27, 0.0, 12.03], [-3.51, -5.27, 12.92], [-5.27, 0.0, 14.86], [-3.51, -5.27, 15.75], [-0.01, -0.01, 17.89], [-8.79, -5.27, 17.89], [-5.29, -0.02, 19.99], [-3.46, -5.22, 20.97], [-4.15, -0.31, 33.58], [-6.52, -2.3, 33.38], [-6.27, -5.79, 33.53], [-4.45, -2.41, 33.67], [-2.45, -2.53, 33.0], [-4.79, -4.44, 32.89], [-0.93, -1.02, 32.83], [-2.69, -4.62, 32.87], [-7.65, -4.63, 32.48], [-9.95, -6.62, 32.28], [-5.8, -6.93, 31.76], [-4.67, -1.82, 31.46], [-7.56, -2.1, 30.88], [-2.83, -4.03, 30.68], [-6.06, -0.62, 30.47], [-7.77, -4.19, 30.45], [-5.67, -4.31, 30.26], [-8.09, -6.25, 29.92], [-4.22, -2.84, 29.66], [-6.0, -6.35, 29.71], [-3.91, -6.46, 29.45], [-2.71, -1.36, 29.23], [-5.65, -1.69, 28.68], [-7.9, -3.57, 28.45], [-3.78, -3.88, 27.89], [-6.1, -5.83, 27.68], [-2.28, -2.43, 27.45], [-4.03, -5.95, 27.43], [-8.96, -6.06, 27.24], [-0.83, -0.97, 26.9], [-7.47, -4.59, 26.68], [-5.76, -1.06, 26.65], [-3.67, -1.25, 26.45], [-5.96, -3.14, 26.17], [-1.87, -3.48, 25.63], [-4.14, -5.32, 25.4], [-7.08, -5.62, 24.93], [-5.9, -0.58, 24.62], [-5.56, -4.14, 24.37], [-3.78, -0.68, 24.45], [-1.68, -0.9, 24.29], [-3.99, -2.71, 23.96], [-3.77, -6.52, 23.58], [-1.97, -2.88, 23.49], [-6.94, -2.91, 23.43], [-9.29, -5.05, 23.29], [-5.18, -5.35, 22.72], [-7.3, -6.91, 22.56]], "largest_force_eV_per_A": 0.017}, "notes_on_the_results": {"warnings": ["HfSiS has few states at its Fermi level, which its faces, strain or doping can therefore move, and it's calculated without spin–orbit coupling."]}, "run_times": ["structure search with the learned potential PET-MAD and D3 (96 atoms): 176 s on 16 vCPUs (AMD EPYC).", "r²SCAN+rVV10 relaxation of a slab in our DFT code, 7 runs (48 to 96 atoms): 24 to 422 s each on 16 vCPUs (AMD EPYC).", "r²SCAN+rVV10 single point of a slab in our DFT code, 3 runs (96 atoms): 196 to 371 s each on 60 vCPUs (AMD EPYC, Intel Xeon).", "r²SCAN+rVV10 single point of a slab in our DFT code, 4 runs (48 atoms): 61 to 121 s each on 16 vCPUs (AMD EPYC)."]}